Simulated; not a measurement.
{"formula": "EuPdTeO6", "space_group": "P312", "property": "Bader charges", "method": {"name": "r²SCAN, with Bader's analysis of the density", "program": "our DFT code", "known_error": "In our tests on over 100 crystals, our DFT code's and VASP's mean charges of an element differed by 0.01 e in the median, and by about 0.3 e at most, in perchlorates, where our DFT code's match a calculation with all the electrons."}, "notes": ["A Bader charge is not an oxidation state: in a salt it's usually smaller, and in an alloy it also counts how the atoms share the space.", "Our own script averages the atoms' charges, and gives any maximum of the density on a bond between two like atoms of a non-metal or metalloid to those atoms.", "Electrons between the atoms, as in an electride, count as an atom's unless the density has a maximum there.", "The values leave out spin–orbit coupling.", "The remaining notes are on the crystal's structure and ground state.", "r²SCAN can make the volume of a compound of divalent Eu 5% too small. It also binds trivalent Eu too weakly, by about 0.6 eV for each Eu atom beyond its usual error, in our test against measurement.", "r²SCAN can give a metal moments that are too large, or that the real one lacks, and can choose the wrong order."], "caution": "The crystal's structure or ground state is in some doubt; see the notes after the results.", "values": {"mean_charges_e": {"Eu": 2.05, "Pd": 1.39, "Te": 3.39, "O": -1.14}, "mean_basin_volumes_Å3": {"Eu": 17.0, "Pd": 11.9, "Te": 8.6, "O": 14.0}}, "structure": {"cell": {"a": 5.238, "c": 5.116}, "sites": [["Eu", "1a", 0, 0, 0], ["Pd", "1d", "1/3", "2/3", 0.5], ["Te", "1f", "2/3", "1/3", 0.5], ["O", "6l", 0.3734, 0.0169, 0.713]], "relaxed_in": "r²SCAN", "starting_structure": "a guess, made by putting other elements into another crystal's structure, and relaxing or resizing it with learned potentials"}, "ground_state": {"method": "r²SCAN", "program": "our DFT code", "energy_above_hull_meV_per_atom": 0, "magnetic_order": "ferromagnetic"}, "repeats": [{"of": "Bader's analysis", "report": ["The program critic2 divided VASP's r²SCAN density of our DFT code's structure among the atoms by Bader's method.", "Bader charges, in e, as each element's mean: Eu +2.05, Pd +1.39, Te +3.21 and O −1.11."]}], "notes_on_the_results": {"notes": ["The remaining notes are on the crystal's structure and ground state.", "Its Eu has a moment of about 6 μB, which marks it as trivalent, or nearly so. The real trivalent ion has no moment in its ground state, since its orbital moment, which is left out here, cancels its spin. r²SCAN also puts its one empty majority-spin 4f level at or just above the Fermi level, which closes any real gap or makes it far too narrow.", "A distortion to a lower symmetry strains the crystal by up to 0.8% and shifts atoms by up to 0.05 Å, which is averaged out in the structure that is given.", "r²SCAN puts europium's filled 4f states too high, which often closes a gap, and then makes its magnetic order unreliable. In that functional the crystal's electrons nearly fill whole bands, so the real one may well be a semiconductor."]}, "run_times": {"this_property": ["Our DFT code, r²SCAN single point with Bader charges (9 atoms, 720 k-points, spin-polarised): 4.4 min on 16 vCPUs (Intel Xeon)."]}}